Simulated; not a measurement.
{"formula": "Sr2HfO4", "space_group": "P4_2/ncm", "property": "infrared spectrum", "method": {"name": "r²SCAN, from the harmonic vibrations at Γ and the Born charges", "program": "dft", "known_error": "In our tests of r²SCAN on 200 measured infrared and Raman lines of 41 crystals, half of the frequencies were within 1.6% and nine in ten within 7%, soft ones worst, but no intensity was compared with a measurement."}, "notes": ["By symmetry, the optical modes are 5A1g + 3B1g + 5B2g + 10Eg, seen in Raman spectra alone; 7A2u + 12Eu, seen in infrared spectra alone; and 3A1u + 3A2g + 8B1u + 3B2u, seen in neither.", "The lines are at their harmonic, transverse frequencies. Stability away from Γ wasn't calculated. Intensities are areas, averaged over directions and for a mole of the formula as it's written. A relative one has the largest as 100, and is null where symmetry forbids the line. Brackets give the direction of the field that is absorbed. Only the main shares of the kinetic energy are given. A line with no motion named may still stretch bonds.", "The values leave out spin–orbit coupling.", "The remaining notes are on the crystal's structure and ground state.", "The gap in r²SCAN is typically 20 to 30% too narrow, by our tests."], "values": {"infrared_active_lines": 19, "strongest_line_cm-1": 206, "its_intensity_km_per_mol": 1803, "total_intensity_km_per_mol": 6366, "highest_polar_longitudinal_frequency_cm-1": 694, "lines": [{"frequency_cm-1": 44, "symmetry": "Eg", "relative_intensity": null, "raman_active": true, "kinetic_energy": "O 88%"}, {"frequency_cm-1": 60, "symmetry": "Eu (⊥ c)", "relative_intensity": 0, "raman_active": false, "kinetic_energy": "Hf 58%, Sr 29%"}, {"frequency_cm-1": 95, "symmetry": "B1g", "relative_intensity": null, "raman_active": true, "kinetic_energy": "O 96%"}, {"frequency_cm-1": 98, "symmetry": "B1u", "relative_intensity": null, "raman_active": false, "kinetic_energy": "Sr 73%, Hf 24%"}, {"frequency_cm-1": 102, "symmetry": "A1u", "relative_intensity": null, "raman_active": false, "kinetic_energy": "Sr 89%"}, {"frequency_cm-1": 102, "symmetry": "Eg", "relative_intensity": null, "raman_active": true, "kinetic_energy": "Sr 94%"}, {"frequency_cm-1": 114, "symmetry": "B1u", "relative_intensity": null, "raman_active": false, "kinetic_energy": "Hf 78%"}, {"frequency_cm-1": 116, "symmetry": "B1g", "relative_intensity": null, "raman_active": true, "kinetic_energy": "Sr 95%"}, {"frequency_cm-1": 117, "symmetry": "Eu (⊥ c)", "relative_intensity": 0, "raman_active": false, "kinetic_energy": "Sr 57%, Hf 39%"}, {"frequency_cm-1": 122, "symmetry": "A2u (∥ c)", "relative_intensity": 1, "raman_active": false, "kinetic_energy": "Sr 78%, Hf 19%"}, {"frequency_cm-1": 122, "symmetry": "B2u", "relative_intensity": null, "raman_active": false, "kinetic_energy": "Sr 88%"}, {"frequency_cm-1": 125, "symmetry": "A1g", "relative_intensity": null, "raman_active": true, "kinetic_energy": "Sr 100%"}, {"frequency_cm-1": 126, "symmetry": "Eg", "relative_intensity": null, "raman_active": true, "kinetic_energy": "Sr 93%"}, {"frequency_cm-1": 126, "symmetry": "A2g", "relative_intensity": null, "raman_active": false, "kinetic_energy": "Sr 72%, O 28%"}, {"frequency_cm-1": 133, "symmetry": "Eu (⊥ c)", "relative_intensity": 12, "raman_active": false, "kinetic_energy": "Sr 64%, Hf 25%"}, {"frequency_cm-1": 140, "symmetry": "Eu (⊥ c)", "relative_intensity": 3, "raman_active": false, "kinetic_energy": "Sr 66%, Hf 27%"}, {"frequency_cm-1": 142, "symmetry": "B2g", "relative_intensity": null, "raman_active": true, "kinetic_energy": "Sr 89%"}, {"frequency_cm-1": 160, "symmetry": "A2u (∥ c)", "relative_intensity": 6, "raman_active": false, "kinetic_energy": "Sr 57%, Hf 33%"}, {"frequency_cm-1": 161, "symmetry": "Eg", "relative_intensity": null, "raman_active": true, "kinetic_energy": "Sr 98%"}, {"frequency_cm-1": 162, "symmetry": "A1g", "relative_intensity": null, "raman_active": true, "kinetic_energy": "O 68%, Sr 32%"}, {"frequency_cm-1": 164, "symmetry": "B2g", "relative_intensity": null, "raman_active": true, "kinetic_energy": "Sr 95%"}, {"frequency_cm-1": 167, "symmetry": "B1u", "relative_intensity": null, "raman_active": false, "kinetic_energy": "Sr 88%"}, {"frequency_cm-1": 171, "symmetry": "Eu (⊥ c)", "relative_intensity": 14, "raman_active": false, "kinetic_energy": "Hf 51%, Sr 29%, O 20%"}, {"frequency_cm-1": 174, "symmetry": "A2g", "relative_intensity": null, "raman_active": false, "kinetic_energy": "O 74%, Sr 26%"}, {"frequency_cm-1": 192, "symmetry": "A1u", "relative_intensity": null, "raman_active": false, "kinetic_energy": "O 57%, Hf 39%"}, {"frequency_cm-1": 202, "symmetry": "B1u", "relative_intensity": null, "raman_active": false, "kinetic_energy": "Hf 41%, O 37%, Sr 23%"}, {"frequency_cm-1": 204, "symmetry": "Eu (⊥ c)", "relative_intensity": 3, "raman_active": false, "kinetic_energy": "O 84%"}, {"frequency_cm-1": 206, "symmetry": "Eu (⊥ c)", "relative_intensity": 100, "raman_active": false, "kinetic_energy": "O 72%, Hf 22%"}, {"frequency_cm-1": 208, "symmetry": "A2u (∥ c)", "relative_intensity": 0, "raman_active": false, "kinetic_energy": "Hf 59%, O 29%"}, {"frequency_cm-1": 215, "symmetry": "A1g", "relative_intensity": null, "raman_active": true, "kinetic_energy": "Sr 68%, O 32%"}, {"frequency_cm-1": 216, "symmetry": "B2u", "relative_intensity": null, "raman_active": false, "kinetic_energy": "Hf 68%, O 30%"}, {"frequency_cm-1": 221, "symmetry": "B2g", "relative_intensity": null, "raman_active": true, "kinetic_energy": "O 91%"}, {"frequency_cm-1": 236, "symmetry": "Eu (⊥ c)", "relative_intensity": 18, "raman_active": false, "kinetic_energy": "O 85%"}, {"frequency_cm-1": 247, "symmetry": "Eu (⊥ c)", "relative_intensity": 10, "raman_active": false, "kinetic_energy": "O 95%"}, {"frequency_cm-1": 249, "symmetry": "Eg", "relative_intensity": null, "raman_active": true, "kinetic_energy": "O 98%"}, {"frequency_cm-1": 257, "symmetry": "A2u (∥ c)", "relative_intensity": 3, "raman_active": false, "kinetic_energy": "O 91%"}, {"frequency_cm-1": 259, "symmetry": "B1u", "relative_intensity": null, "raman_active": false, "kinetic_energy": "O 82%, Hf 17%"}, {"frequency_cm-1": 275, "symmetry": "Eg", "relative_intensity": null, "raman_active": true, "kinetic_energy": "O 100%"}, {"frequency_cm-1": 289, "symmetry": "A1u", "relative_intensity": null, "raman_active": false, "kinetic_energy": "Hf 50%, O 43%"}, {"frequency_cm-1": 302, "symmetry": "B1u", "relative_intensity": null, "raman_active": false, "kinetic_energy": "O 75%, Hf 20%"}, {"frequency_cm-1": 310, "symmetry": "A2u (∥ c)", "relative_intensity": 60, "raman_active": false, "kinetic_energy": "O 73%, Hf 26%"}, {"frequency_cm-1": 321, "symmetry": "B2u", "relative_intensity": null, "raman_active": false, "kinetic_energy": "O 67%, Hf 23%"}, {"frequency_cm-1": 342, "symmetry": "A2u (∥ c)", "relative_intensity": 4, "raman_active": false, "kinetic_energy": "O 80%"}, {"frequency_cm-1": 362, "symmetry": "B1g", "relative_intensity": null, "raman_active": true, "kinetic_energy": "O 100%"}, {"frequency_cm-1": 373, "symmetry": "A1g", "relative_intensity": null, "raman_active": true, "kinetic_energy": "O 100%"}, {"frequency_cm-1": 377, "symmetry": "A2g", "relative_intensity": null, "raman_active": false, "kinetic_energy": "O 98%"}, {"frequency_cm-1": 391, "symmetry": "B2g", "relative_intensity": null, "raman_active": true, "kinetic_energy": "O 98%"}, {"frequency_cm-1": 401, "symmetry": "B1u", "relative_intensity": null, "raman_active": false, "kinetic_energy": "O 92%"}, {"frequency_cm-1": 413, "symmetry": "Eg", "relative_intensity": null, "raman_active": true, "kinetic_energy": "O 100%"}, {"frequency_cm-1": 460, "symmetry": "Eu (⊥ c)", "relative_intensity": 0, "raman_active": false, "kinetic_energy": "O 97%", "motion": "stretches Hf–O"}, {"frequency_cm-1": 478, "symmetry": "A2u (∥ c)", "relative_intensity": 38, "raman_active": false, "kinetic_energy": "O 98%", "motion": "stretches Hf–O"}, {"frequency_cm-1": 522, "symmetry": "Eg", "relative_intensity": null, "raman_active": true, "kinetic_energy": "O 99%", "motion": "stretches Hf–O"}, {"frequency_cm-1": 542, "symmetry": "Eu (⊥ c)", "relative_intensity": 36, "raman_active": false, "kinetic_energy": "O 99%", "motion": "stretches Hf–O"}, {"frequency_cm-1": 565, "symmetry": "B1u", "relative_intensity": null, "raman_active": false, "kinetic_energy": "O 91%", "motion": "stretches Hf–O"}, {"frequency_cm-1": 587, "symmetry": "Eu (⊥ c)", "relative_intensity": 44, "raman_active": false, "kinetic_energy": "O 98%", "motion": "stretches Hf–O"}, {"frequency_cm-1": 591, "symmetry": "A1g", "relative_intensity": null, "raman_active": true, "kinetic_energy": "O 100%", "motion": "stretches Hf–O"}, {"frequency_cm-1": 622, "symmetry": "Eg", "relative_intensity": null, "raman_active": true, "kinetic_energy": "O 100%", "motion": "stretches Hf–O"}, {"frequency_cm-1": 653, "symmetry": "B2g", "relative_intensity": null, "raman_active": true, "kinetic_energy": "O 96%", "motion": "stretches Hf–O"}, {"frequency_cm-1": 822, "symmetry": "Eg", "relative_intensity": null, "raman_active": true, "kinetic_energy": "O 100%", "motion": "stretches Hf–O"}]}, "structure": {"origin_choice": 2, "cell": {"a": 5.821, "c": 12.575}, "sites": [["Sr", "8i", 0.0139, 0.0139, 0.1483], ["Hf", "4c", 0, 0, 0.5], ["O", "4a", 0.75, 0.25, 0], ["O", "4e", 0.25, 0.25, 0.4736], ["O", "8i", 0.0444, 0.0444, 0.6636]], "relaxed_in": "r²SCAN", "starting_structure": "a calculated one from the Materials Project"}, "ground_state": {"method": "r²SCAN", "program": "dft", "energy_above_hull_meV_per_atom": 11, "magnetic_order": "none"}, "notes_on_the_results": {"notes": ["The Born charges, as means over directions and each element's atoms, are 2.43 for Sr, 5.34 for Hf and −2.55 for O."]}, "run_times": {"this_property": ["r²SCAN DFPT Γ-point phonons, permittivity and Born charges with their ground state (28 atoms, 32 k-points, further k-points of its own for the field's response): 1.8 min on 16 vCPUs (AMD EPYC)."]}}